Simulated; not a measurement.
{"formula": "RbCuZrTeS2", "space_group": "Cmcm", "property": "relaxed structure and formation energy", "method": {"name": "r²SCAN+rVV10", "program": "dft"}, "notes": ["A learned potential took the relaxation's first steps, and DFT finished it. No distortion of lower symmetry was looked for, except any that an order of spins or orbitals brings, so the crystal may be unstable against one.", "The values with spin–orbit coupling rest on a further run, with no atom moved. All the others leave it out.", "The hull is built from a list of measured and predicted phases of these elements, in the same method. Most of those were relaxed by a learned potential and then loosely by DFT, which in a few left the potential's cell as it was.", "In our tests the cohesive energies of 22 transition metals missed by 0.4 eV per atom on average, and a compound carries its elements' errors in proportion.", "Our list of phases has no other structure of this formula, so none was compared.", "r²SCAN+rVV10 puts Cu's and Ag's filled d levels too high, so such a compound's gap is typically 0.6 to 1.1 eV too narrow, and can close."], "caution": "Some of these results are doubtful; see the notes after them.", "structure": {"cell": {"a": 3.837, "b": 15.858, "c": 10.371}, "sites": [["Rb", "4c", 0, 0.222, 0.25], ["Cu", "4c", 0, 0.5226, 0.25], ["Zr", "4a", 0, 0, 0], ["Te", "4c", 0, 0.9133, 0.25], ["S", "8f", 0, 0.3987, 0.5669]], "relaxed_in": "r²SCAN+rVV10", "before_relaxation": {"source": "a calculated one from the Open Quantum Materials Database", "space_group": "Cmcm", "cell": {"a": 3.85, "b": 16.222, "c": 10.427}, "sites": [["Rb", "4c", 0, 0.2207, 0.25], ["Cu", "4c", 0, 0.5218, 0.25], ["Zr", "4a", 0, 0, 0], ["Te", "4c", 0, 0.9129, 0.25], ["S", "8f", 0, 0.4005, 0.5671]]}}, "values": {"formation_energy_eV_per_atom": -1.281, "energy_above_hull_meV_per_atom": 40, "cohesive_energy_eV_per_atom": 4.55, "band_gap_eV": 0.0, "states_at_fermi_level_per_eV_per_atom": 0.05, "unenhanced_sommerfeld_coefficient_mJ_per_K2_per_mol_of_atoms": 0.12, "density_g_per_cm3": 4.55, "volume_Å3_per_atom": 26.3, "magnetic_order": "none", "formation_energy_with_spin_orbit_eV_per_atom": -1.278, "band_gap_with_spin_orbit_eV": 0.0, "states_at_fermi_level_with_spin_orbit_per_eV_per_atom": 0.06, "dimensions_of_bonding": 3, "is_polar": false, "nearest_neighbours_Å": {"Cu–S": 2.27, "Cu–Te": 2.59, "Zr–S": 2.6, "Rb–S": 3.31}, "neighbours": {"Rb": "4 S at 3.31 Å and 2 Te at 3.59 Å", "Cu": "2 S at 2.27 Å (113° apart), 2 Te at 2.59 Å and 4 Zr at 3.25 Å [CuS₂Te₂ tetrahedron, angles 96 to 113°]", "Zr": "4 S at 2.60 Å, 2 Te at 2.93 Å and 4 Cu at 3.25 Å [ZrS₄Te₂ octahedron, angles 85 to 95°]", "Te": "2 Cu at 2.59 Å (96° apart), 2 Zr at 2.93 Å and 2 Rb at 3.59 Å", "S": "1 Cu at 2.27 Å, 2 Zr at 2.60 Å and 2 Rb at 3.31 Å"}, "shortest_distances_of_other_pairs_Å": {"Rb–Cu": 3.7, "Rb–Rb": 3.84, "Cu–Cu": 3.84, "Zr–Zr": 3.84}, "lowest_mixture_of_other_formulas": [{"formula": "RbCuZrS3", "space_group": "Cmcm", "share_of_atoms": 0.667, "formation_energy_eV_per_atom": -1.506, "structure_is_from": "Alexandria"}, {"formula": "RbCuZrTe3", "space_group": "P2_1/m", "share_of_atoms": 0.333, "formation_energy_eV_per_atom": -0.949, "structure_is_from": "Alexandria"}], "energy_above_that_mixture_meV_per_atom": 40}, "notes_on_the_results": {"notes": ["The states at the Fermi level are averaged over about 0.1 eV. Its bands overlap so little that this average may be what gives it most of them, so they and the Sommerfeld coefficient are only rough.", "Through its 2 Te and 2 S, Cu shares edges with 4 Zr, and corners with 2 Cu (Cu–Te–Cu 96°). Through its 2 Te and 4 S, Zr shares edges with 4 Cu and 2 Zr, and corners with 2 Zr (Zr–Te–Zr 124°). That count leaves out Rb.", "The formation energy is relative to bcc Rb, fcc Cu, ω-Zr (lower in r²SCAN+rVV10 than its usual form), trigonal Te and orthorhombic S₈.", "No lower state came from starting with parallel spins.", "Any gap is under 0.05 eV, as the valence and conduction bands touch or nearly do.", "With spin–orbit coupling any gap is at most 0.02 eV."], "on_the_method": {"known_error": "On compounds with a large volume per atom in our tests, it missed measured formation enthalpies by 0.06 eV per atom and volumes by 1.7% on average. Its competing phases and elements may have used any of our builds. Put on one zero, their energies agreed within 0.13 meV per atom in nine of ten, but about one magnetic run in fifty ended in another state."}}, "run_times": {"relaxation_and_ground_state": ["The learned potential PET-MAD, first guess at the structure, which DFT may not use (12 atoms): 12 s on 4 vCPUs (Intel Xeon).", "r²SCAN+rVV10 single point, 2 runs (12 atoms): 15 s (120 k-points, light settings) and 21 s (48 k-points, spin-polarised) on 4 vCPUs (Intel Xeon).", "r²SCAN+rVV10 single point, 3 runs (12 atoms): from 14 s to 47 s (both of those: 120 k-points, spin-polarised, light settings) on 16 vCPUs (Intel Xeon), summing to 77 s.", "r²SCAN+rVV10 relaxation (12 atoms, 120 k-points, 6 steps): 32 s on 16 vCPUs (Intel Xeon).", "r²SCAN+rVV10 single point with band energies, 4 runs (12 atoms, 144 k-points): from 7 s (bands at 12 k-points) to 31 s (bands at 443 k-points) on 16 vCPUs, summing to 60 s.", "r²SCAN+rVV10 single point with density of states (12 atoms, 81 k-points, 648-point k-mesh for the density of states): 36 s on 16 vCPUs (Intel Xeon).", "r²SCAN+rVV10+SOC single point with density of states (12 atoms, 81 k-points, 648-point k-mesh for the density of states): 3.9 min on 16 vCPUs (Intel Xeon).", "r²SCAN+rVV10+SOC single point with band energies (12 atoms, 81 k-points, bands at 12 k-points): 19 s on 16 vCPUs (Intel Xeon).", "Together these used 2.1 vCPU-hours."]}}